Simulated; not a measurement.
{"series": "NH₃ splitting across In–O in amorphous films", "what_changes": "the film", "about": "These values are gathered from the members' own records, and the series may have further members that aren't given here. A pair of members is compared in the methods that have both. The methods disagree on it if two put it in opposite orders, each by more than any stated margin, and it's otherwise too close to tell if one is within that margin. Signs are counted likewise. A percentage is null where the mean size is within the margin. Agreement between methods doesn't show that they're right.", "quantities": [{"quantity": "the lowest top over the free gas, in eV", "methods_and_checks": ["Plane-wave PAW DFT in VASP 6.6.1, at Γ, in periodic amorphous cells with no surface, which a learned potential quenched or annealed and DFT relaxed. The learned potential PET-MAD searched the bonds, and r²SCAN+rVV10 repeated a few. The other methods are single points at its structures. A molecule H–Y splits across a bond M–X, to give M–Y and X–H. It reacts, with no second one to help it, and energies have no zero-point term. A top is a path's highest saddle, and its barrier counts from the lowest minimum found before it, inside the film. A lowest value is among the few bonds that DFT repeated, and a typical one is a mean over about three near the potential's median. Energies over the free gas include the strain of making room in a cell of fixed volume, which a surface would spare, and which can outweigh the bonds' own energies in a dense film or for a large molecule. At a metal, Y usually ends among several cations, of which M is only one and needn't be the nearest, so a film's different bonds can give much the same products. In a silicate X may have no second Si, so that the reaction there cuts no bridge between two Si. These reactions missed our thin check against measurements: the lowest energies of reaction were about 1.1 eV (530%) too low, the measured ones lay between our lowest and typical ones, and one of three orders was wrong. In small molecules all four functionals put such tops about 0.2 eV (15%) under CCSD(T)'s, so their agreement doesn't bound the error. A typical value is also unsure by about 0.2 eV (11 to 27%), from the choice of bonds. In films with a metal, a harder search moved values by up to 0.4 eV (about half their size), and a large molecule's typical ones by far more."], "members": [{"member": "amorphous InGaZnO₄", "r²SCAN+rVV10": 0.68, "r²SCAN": 1.02, "rev-vdW-DF2": 1.1, "PBE0-D3(BJ)": 0.61}, {"member": "amorphous In₂O₃", "r²SCAN+rVV10": 0.7, "r²SCAN": 1.03, "rev-vdW-DF2": 1.11, "PBE0-D3(BJ)": 0.47}], "agreement": {"margin": 0.1, "all methods": {"on_each_member's_sign": {"agree": 2, "disagree": 0}, "on_each_pair's_order": {"agree": 0, "disagree": 0, "too_close_to_tell": 1}}, "r²SCAN against r²SCAN+rVV10": {"on_each_member's_sign": {"agree": 2, "disagree": 0}, "on_each_pair's_order": {"agree": 0, "disagree": 0, "too_close_to_tell": 1}, "mean_difference": 0.335, "mean_absolute_difference_as_percent_of_the_mean_size": 48.6, "mean_absolute_difference_in_changes_between_members_as_percent_of_their_mean_size": null}, "rev-vdW-DF2 against r²SCAN+rVV10": {"on_each_member's_sign": {"agree": 2, "disagree": 0}, "on_each_pair's_order": {"agree": 0, "disagree": 0, "too_close_to_tell": 1}, "mean_difference": 0.415, "mean_absolute_difference_as_percent_of_the_mean_size": 60.1, "mean_absolute_difference_in_changes_between_members_as_percent_of_their_mean_size": null}, "PBE0-D3(BJ) against r²SCAN+rVV10": {"on_each_member's_sign": {"agree": 2, "disagree": 0}, "on_each_pair's_order": {"agree": 0, "disagree": 0, "too_close_to_tell": 1}, "mean_difference": -0.15, "mean_absolute_difference_as_percent_of_the_mean_size": 21.7, "mean_absolute_difference_in_changes_between_members_as_percent_of_their_mean_size": null}}}, {"quantity": "the barrier at the bond with the lowest top, in eV", "methods_and_checks": ["Plane-wave PAW DFT in VASP 6.6.1, at Γ, in periodic amorphous cells with no surface, which a learned potential quenched or annealed and DFT relaxed. The learned potential PET-MAD searched the bonds, and r²SCAN+rVV10 repeated a few. The other methods are single points at its structures. A molecule H–Y splits across a bond M–X, to give M–Y and X–H. It reacts, with no second one to help it, and energies have no zero-point term. A top is a path's highest saddle, and its barrier counts from the lowest minimum found before it, inside the film. A lowest value is among the few bonds that DFT repeated, and a typical one is a mean over about three near the potential's median. Energies over the free gas include the strain of making room in a cell of fixed volume, which a surface would spare, and which can outweigh the bonds' own energies in a dense film or for a large molecule. At a metal, Y usually ends among several cations, of which M is only one and needn't be the nearest, so a film's different bonds can give much the same products. In a silicate X may have no second Si, so that the reaction there cuts no bridge between two Si. These reactions missed our thin check against measurements: the lowest energies of reaction were about 1.1 eV (530%) too low, the measured ones lay between our lowest and typical ones, and one of three orders was wrong. In small molecules all four functionals put such tops about 0.2 eV (15%) under CCSD(T)'s, so their agreement doesn't bound the error. A typical value is also unsure by about 0.2 eV (11 to 27%), from the choice of bonds. In films with a metal, a harder search moved values by up to 0.4 eV (about half their size), and a large molecule's typical ones by far more."], "members": [{"member": "amorphous InGaZnO₄", "r²SCAN+rVV10": 0.42, "r²SCAN": 0.41, "rev-vdW-DF2": 0.53, "PBE0-D3(BJ)": 0.34}, {"member": "amorphous In₂O₃", "r²SCAN+rVV10": 0.31, "r²SCAN": 0.32, "rev-vdW-DF2": 0.37, "PBE0-D3(BJ)": 0.28}], "agreement": {"margin": 0.1, "all methods": {"on_each_member's_sign": {"agree": 2, "disagree": 0}, "on_each_pair's_order": {"agree": 0, "disagree": 0, "too_close_to_tell": 1}}, "r²SCAN against r²SCAN+rVV10": {"on_each_member's_sign": {"agree": 2, "disagree": 0}, "on_each_pair's_order": {"agree": 0, "disagree": 0, "too_close_to_tell": 1}, "mean_difference": 0.0, "mean_absolute_difference_as_percent_of_the_mean_size": 2.7, "mean_absolute_difference_in_changes_between_members_as_percent_of_their_mean_size": 18.2}, "rev-vdW-DF2 against r²SCAN+rVV10": {"on_each_member's_sign": {"agree": 2, "disagree": 0}, "on_each_pair's_order": {"agree": 1, "disagree": 0}, "mean_difference": 0.085, "mean_absolute_difference_as_percent_of_the_mean_size": 23.3, "mean_absolute_difference_in_changes_between_members_as_percent_of_their_mean_size": 45.5}, "PBE0-D3(BJ) against r²SCAN+rVV10": {"on_each_member's_sign": {"agree": 2, "disagree": 0}, "on_each_pair's_order": {"agree": 0, "disagree": 0, "too_close_to_tell": 1}, "mean_difference": -0.055, "mean_absolute_difference_as_percent_of_the_mean_size": 15.1, "mean_absolute_difference_in_changes_between_members_as_percent_of_their_mean_size": 45.5}}}, {"quantity": "the lowest energy of reaction, in eV", "methods_and_checks": ["Plane-wave PAW DFT in VASP 6.6.1, at Γ, in periodic amorphous cells with no surface, which a learned potential quenched or annealed and DFT relaxed. The learned potential PET-MAD searched the bonds, and r²SCAN+rVV10 repeated a few. The other methods are single points at its structures. A molecule H–Y splits across a bond M–X, to give M–Y and X–H. It reacts, with no second one to help it, and energies have no zero-point term. A top is a path's highest saddle, and its barrier counts from the lowest minimum found before it, inside the film. A lowest value is among the few bonds that DFT repeated, and a typical one is a mean over about three near the potential's median. Energies over the free gas include the strain of making room in a cell of fixed volume, which a surface would spare, and which can outweigh the bonds' own energies in a dense film or for a large molecule. At a metal, Y usually ends among several cations, of which M is only one and needn't be the nearest, so a film's different bonds can give much the same products. In a silicate X may have no second Si, so that the reaction there cuts no bridge between two Si. These reactions missed our thin check against measurements: the lowest energies of reaction were about 1.1 eV (530%) too low, the measured ones lay between our lowest and typical ones, and one of three orders was wrong. In small molecules all four functionals put such tops about 0.2 eV (15%) under CCSD(T)'s, so their agreement doesn't bound the error. A typical value is also unsure by about 0.2 eV (11 to 27%), from the choice of bonds. In films with a metal, a harder search moved values by up to 0.4 eV (about half their size), and a large molecule's typical ones by far more."], "members": [{"member": "amorphous InGaZnO₄", "note": "M and X stay bonded. With the gas taken from the path's start, the film relaxes to a form 0.11 eV over its first, so energies over the bare film may be too high by as much, and the barrier off by as much.", "r²SCAN+rVV10": -0.2, "r²SCAN": 0.16, "rev-vdW-DF2": -0.03, "PBE0-D3(BJ)": -0.15}, {"member": "amorphous In₂O₃", "r²SCAN": 0.42, "rev-vdW-DF2": 0.54, "PBE0-D3(BJ)": -0.28}]}, {"quantity": "a typical top over the free gas, in eV", "methods_and_checks": ["Plane-wave PAW DFT in VASP 6.6.1, at Γ, in periodic amorphous cells with no surface, which a learned potential quenched or annealed and DFT relaxed. The learned potential PET-MAD searched the bonds, and r²SCAN+rVV10 repeated a few. The other methods are single points at its structures. A molecule H–Y splits across a bond M–X, to give M–Y and X–H. It reacts, with no second one to help it, and energies have no zero-point term. A top is a path's highest saddle, and its barrier counts from the lowest minimum found before it, inside the film. A lowest value is among the few bonds that DFT repeated, and a typical one is a mean over about three near the potential's median. Energies over the free gas include the strain of making room in a cell of fixed volume, which a surface would spare, and which can outweigh the bonds' own energies in a dense film or for a large molecule. At a metal, Y usually ends among several cations, of which M is only one and needn't be the nearest, so a film's different bonds can give much the same products. In a silicate X may have no second Si, so that the reaction there cuts no bridge between two Si. These reactions missed our thin check against measurements: the lowest energies of reaction were about 1.1 eV (530%) too low, the measured ones lay between our lowest and typical ones, and one of three orders was wrong. In small molecules all four functionals put such tops about 0.2 eV (15%) under CCSD(T)'s, so their agreement doesn't bound the error. A typical value is also unsure by about 0.2 eV (11 to 27%), from the choice of bonds. In films with a metal, a harder search moved values by up to 0.4 eV (about half their size), and a large molecule's typical ones by far more."], "members": [{"member": "amorphous InGaZnO₄", "note": "It's over 3 bonds. M and X stay bonded at 1 of them.", "r²SCAN+rVV10": 2.08, "r²SCAN": 2.42, "rev-vdW-DF2": 2.34, "PBE0-D3(BJ)": 2.06}, {"member": "amorphous In₂O₃", "note": "It's over 3 bonds. M and X stay bonded at 2 of them. A doubt at one of them: With the gas taken from the path's start, the film relaxes to a form 0.89 eV over its first, so energies over the bare film may be too high by as much, and the barrier off by as much.", "r²SCAN+rVV10": 2.61, "r²SCAN": 2.94, "rev-vdW-DF2": 2.93, "PBE0-D3(BJ)": 2.41}], "agreement": {"margin": 0.1, "all methods": {"on_each_member's_sign": {"agree": 2, "disagree": 0}, "on_each_pair's_order": {"agree": 1, "disagree": 0}}, "r²SCAN against r²SCAN+rVV10": {"on_each_member's_sign": {"agree": 2, "disagree": 0}, "on_each_pair's_order": {"agree": 1, "disagree": 0}, "mean_difference": 0.335, "mean_absolute_difference_as_percent_of_the_mean_size": 14.3, "mean_absolute_difference_in_changes_between_members_as_percent_of_their_mean_size": 1.9}, "rev-vdW-DF2 against r²SCAN+rVV10": {"on_each_member's_sign": {"agree": 2, "disagree": 0}, "on_each_pair's_order": {"agree": 1, "disagree": 0}, "mean_difference": 0.29, "mean_absolute_difference_as_percent_of_the_mean_size": 12.4, "mean_absolute_difference_in_changes_between_members_as_percent_of_their_mean_size": 11.3}, "PBE0-D3(BJ) against r²SCAN+rVV10": {"on_each_member's_sign": {"agree": 2, "disagree": 0}, "on_each_pair's_order": {"agree": 1, "disagree": 0}, "mean_absolute_difference_as_percent_of_the_mean_size": 4.7, "mean_absolute_difference_in_changes_between_members_as_percent_of_their_mean_size": 34.0}}}, {"quantity": "a typical energy of reaction, in eV", "methods_and_checks": ["Plane-wave PAW DFT in VASP 6.6.1, at Γ, in periodic amorphous cells with no surface, which a learned potential quenched or annealed and DFT relaxed. The learned potential PET-MAD searched the bonds, and r²SCAN+rVV10 repeated a few. The other methods are single points at its structures. A molecule H–Y splits across a bond M–X, to give M–Y and X–H. It reacts, with no second one to help it, and energies have no zero-point term. A top is a path's highest saddle, and its barrier counts from the lowest minimum found before it, inside the film. A lowest value is among the few bonds that DFT repeated, and a typical one is a mean over about three near the potential's median. Energies over the free gas include the strain of making room in a cell of fixed volume, which a surface would spare, and which can outweigh the bonds' own energies in a dense film or for a large molecule. At a metal, Y usually ends among several cations, of which M is only one and needn't be the nearest, so a film's different bonds can give much the same products. In a silicate X may have no second Si, so that the reaction there cuts no bridge between two Si. These reactions missed our thin check against measurements: the lowest energies of reaction were about 1.1 eV (530%) too low, the measured ones lay between our lowest and typical ones, and one of three orders was wrong. In small molecules all four functionals put such tops about 0.2 eV (15%) under CCSD(T)'s, so their agreement doesn't bound the error. A typical value is also unsure by about 0.2 eV (11 to 27%), from the choice of bonds. In films with a metal, a harder search moved values by up to 0.4 eV (about half their size), and a large molecule's typical ones by far more."], "members": [{"member": "amorphous InGaZnO₄", "note": "It's over 3 bonds. M and X stay bonded at 1 of them.", "r²SCAN+rVV10": 1.48, "r²SCAN": 1.83, "rev-vdW-DF2": 1.76, "PBE0-D3(BJ)": 1.48}, {"member": "amorphous In₂O₃", "note": "It's over 3 bonds. M and X stay bonded at 2 of them. A doubt at one of them: With the gas taken from the path's start, the film relaxes to a form 0.89 eV over its first, so energies over the bare film may be too high by as much, and the barrier off by as much.", "r²SCAN+rVV10": 1.72, "r²SCAN": 2.04, "rev-vdW-DF2": 2.09, "PBE0-D3(BJ)": 1.41}], "agreement": {"margin": 0.1, "all methods": {"on_each_member's_sign": {"agree": 2, "disagree": 0}, "on_each_pair's_order": {"agree": 0, "disagree": 0, "too_close_to_tell": 1}}, "r²SCAN against r²SCAN+rVV10": {"on_each_member's_sign": {"agree": 2, "disagree": 0}, "on_each_pair's_order": {"agree": 1, "disagree": 0}, "mean_difference": 0.335, "mean_absolute_difference_as_percent_of_the_mean_size": 20.9, "mean_absolute_difference_in_changes_between_members_as_percent_of_their_mean_size": 12.5}, "rev-vdW-DF2 against r²SCAN+rVV10": {"on_each_member's_sign": {"agree": 2, "disagree": 0}, "on_each_pair's_order": {"agree": 1, "disagree": 0}, "mean_difference": 0.325, "mean_absolute_difference_as_percent_of_the_mean_size": 20.3, "mean_absolute_difference_in_changes_between_members_as_percent_of_their_mean_size": 37.5}, "PBE0-D3(BJ) against r²SCAN+rVV10": {"on_each_member's_sign": {"agree": 2, "disagree": 0}, "on_each_pair's_order": {"agree": 0, "disagree": 0, "too_close_to_tell": 1}, "mean_difference": -0.155, "mean_absolute_difference_as_percent_of_the_mean_size": 9.7, "mean_absolute_difference_in_changes_between_members_as_percent_of_their_mean_size": 129.2}}}]}